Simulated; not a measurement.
{"formula": "Cs2MnFe(CN)6", "space_group": "Fm-3m", "property": "band gap", "method": {"name": "HSE06, without phonons or spin–orbit coupling", "program": "dft", "known_error": "In our tests on 44 magnetic insulators of 3d metals, HSE06 missed the measured gap, mostly an edge of absorption, by 0.7 eV on average, and was usually too wide."}, "notes": ["The least direct gap is taken within one spin.", "If this gap lies between the filled and the empty d levels of Fe, HSE06 may overstate it, since in pyrite it sets such levels over 1 eV farther apart than GW does (Zhang and Jiang, 2021, Front. Chem. 9, 747972).", "Excitations within a partly filled d shell can absorb light far below this gap.", "The remaining notes are on the crystal's structure and ground state.", "r²SCAN can choose the wrong magnetic order, or give one to a crystal that really has none."], "structure": {"cell": {"a": 10.488}, "sites": [["Cs", "8c", 0.25, 0.25, 0.25], ["Mn", "4a", 0, 0, 0], ["Fe", "4b", 0.5, 0.5, 0.5], ["C", "24e", 0.3211, 0, 0], ["N", "24e", 0.2096, 0, 0]], "relaxed_in": "r²SCAN", "starting_structure": "a calculated one from the Materials Project"}, "values": {"band_gap_eV": 4.85, "gap_type": "between opposite spins", "valence_top_at": "L", "conduction_bottom_at": "Γ", "least_direct_gap_eV": 5.27, "least_direct_gap_at": "X"}, "ground_state": {"method": "r²SCAN", "program": "dft", "energy_above_hull_meV_per_atom": 0, "band_gap_eV": 2.93, "magnetic_order": "ferromagnetic"}, "notes_on_the_results": {"notes": ["The valence top is in the majority spin, and the conduction bottom in the other.", "The remaining notes are on the crystal's structure and ground state.", "The spins lie 7.4 Å or more apart and hardly couple, so they would be paramagnetic at all but the lowest temperatures."]}, "run_times": {"this_property": ["HSE06 single point with band energies (16 atoms, 3×3×3 k-mesh, bands at 3 k-points, spin-polarised): 30 s on 16 vCPUs (AMD EPYC)."]}}